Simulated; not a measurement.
{"formula": "Nb0.75W0.25S2", "space_group": "R3m", "property": "random alloy", "of": {"alloy": "Nb1-xWxS2", "x": 0.25}, "method": {"name": "r²SCAN+rVV10 on a special quasirandom cell of 60 atoms, at 0 K and without the entropy of mixing", "program": "The DFT code, and icet 4.0 for the arrangement", "known_error": "We have no test on such alloys, and in our tests on eight alloys of two metals, the mixing energy missed the measured or fitted one by 17 meV per atom on average, and by 48 in Cu–Au."}, "notes": ["In our tests on metals, r²SCAN made strong magnets' moments 14% too large on average, and gave moments to many that have no magnetic order, which can also shift a mixing energy.", "Without a U, r²SCAN's gap in a compound with moments on an open d shell can be several times too narrow, or missing.", "The distances are means over each shared site's 6 nearest atoms in the structure that is given, and leave out any bond that the cell has formed since.", "The formation energy is relative to bcc Nb, bcc W and orthorhombic S₈."], "caution": "Some of these results are doubtful; see the notes after them.", "values": {"mixing_energy_meV_per_atom": 7.6, "interaction_parameter_eV_per_shared_site": 0.122, "formation_energy_eV_per_atom": -1.14, "net_spin_moment_μB_per_atom": null, "mean_sizes_of_spin_moments_in_atomic_spheres_μB": {"Nb": 0.18, "W": 0.05}, "density_g_per_cm3": 5.18, "volume_Å3_per_atom": 19.2, "volume_above_vegards_law_percent": 4.1, "mean_lengths_of_the_given_structures_bonds_Å": {"Nb–S": 2.47, "W–S": 2.42}}, "structure": {"cell": {"a": 3.301, "c": 19.192}, "sites": [[{"Nb": 0.75, "W": 0.25}, "3a", 0, 0, 0], ["S", "3a", 0, 0, 0.2485], ["S", "3a", 0, 0, 0.4179]], "relaxed_in": "r²SCAN+rVV10", "starting_structure": "one between the relaxed NbS2 and WS2, both begun in the structure of NbS2, which is a calculated one from the Materials Project"}, "ground_state": {"method": "r²SCAN+rVV10", "program": "dft", "energy_above_hull_meV_per_atom": 8}, "notes_on_the_results": {"notes": ["The cell didn't keep the structure that is given, since the atoms of one kind of site moved 0.49 Å together, its atoms lie 0.40 Å (rms) from their sites and it was strained by 18%, so its values are those of a distorted form.", "The cell has no gap in r²SCAN+rVV10, so HSE06 wasn't run.", "By a learned potential, NbS2 would distort in this structure and gain 1 meV per atom. Its energy and volume leave that out, while the alloy's cell was free to distort, so the mixing energy may be too low, and the departure from Vegard's law may be the distortion's.", "The mixing energy takes the end members on the cell's own k-points, and would be 7.6 meV per atom with them on their usual meshes. In our tests on small cells of metals, the k-points left errors of up to 4 meV per atom in the mixing energy.", "The cell's spins were started in the antiferromagnetic order that was found for NbS2. No other start was tried, so a lower state may exist, and a real alloy's spins may be disordered. The mixing energy is taken from each end member's own lowest state, which for WS2 has no moments.", "Of its spins, 1 of the 8 on Nb ended reversed.", "The cell's net moment of 0.03 μB per atom doesn't count as a value, since it depends on how this one arrangement shares the atoms between the two directions of spin.", "The structure is the supercell's average, in NbS2's symmetry, and the atoms lie up to 0.57 Å from its sites. A learned potential took the relaxation's first steps, and DFT finished it.", "Another structure of this formula, one from the Materials Project in space group R3m, lies 10 meV per atom above the crystal."]}, "run_times": {"this_property": ["r²SCAN+rVV10 single point, 7 runs: from 4 s (3 atoms, 196 k-points, spin-polarised) to 38 s (12 atoms, 400 k-points, spin-polarised, light settings) on 4 vCPUs, summing to 75 s.", "r²SCAN+rVV10 single point, 6 runs (spin-polarised, light settings): from 6 s (6 atoms, 432 k-points) to 16 s (12 atoms, 216 k-points) on 16 vCPUs (AMD EPYC), summing to 61 s.", "r²SCAN+rVV10 relaxation, 2 runs (3 atoms, spin-polarised): 22 s (722 k-points, 7 steps) and 51 s (4,000 k-points, 4 steps) on 4 vCPUs (Intel Xeon).", "r²SCAN+rVV10 relaxation, 2 runs (spin-polarised): 18 s (12 atoms, 80 k-points, 7 steps) and 27 s (3 atoms, 4,800 k-points, 4 steps) on 16 vCPUs (Intel Xeon).", "r²SCAN+rVV10 relaxation (12 atoms, 1,200 k-points, spin-polarised, 2 steps): 5 s on one H100 GPU.", "r²SCAN+rVV10 single point with band energies, 3 runs (12 atoms, 1,200 k-points, spin-polarised): from 5 s (bands at 31 k-points) to 6 s (bands at 170 k-points) on one H100 GPU, summing to 16 s.", "The learned potential PET-MAD, first guess at the structure, which DFT may not use (3 atoms): 15 s on 4 vCPUs (AMD EPYC).", "r²SCAN+rVV10 single point, 2 runs (3 atoms, 196 k-points, spin-polarised): 5 to 6 s each on 4 vCPUs (AMD EPYC).", "r²SCAN+rVV10 single point, 4 runs: from 11 s (3 atoms, 2,000 k-points) to 6.3 min (60 atoms, 100 k-points, spin-polarised) on 16 vCPUs (AMD EPYC), summing to 10 min.", "r²SCAN+rVV10 relaxation, 4 runs (3 atoms): from 7 s (196 k-points, 5 steps) to 9 s (196 k-points, 7 steps) on 4 vCPUs (AMD EPYC), summing to 31 s.", "r²SCAN+rVV10 relaxation (60 atoms, 3×3×3 k-mesh, spin-polarised, 5 steps): 4.1 min on 16 vCPUs (AMD EPYC).", "r²SCAN+rVV10 single point with band energies, 2 runs (3 atoms, 196 k-points): 4 s (bands at 37 k-points) and 7 s (bands at 151 k-points) on 4 vCPUs (AMD EPYC).", "The learned potential PET-OMat, relaxations of the shaken end members, with the choice of their supercell (60 atoms): 1.9 min on 4 vCPUs (AMD EPYC).", "icet and the learned potential PET-OMat, search for a special quasirandom structure, and its relaxation to start DFT from (60 atoms): 87 s on 4 vCPUs (AMD EPYC).", "r²SCAN+rVV10 relaxation, unconverged, 2 runs (60 atoms, 3×3×3 k-mesh, spin-polarised, 6 steps): 7.3 to 9.1 min each on 16 vCPUs (AMD EPYC).", "Together these used 9.2 vCPU-hours and 21 s of an H100.", "Its runs, timed or not, include those on its pure end members."]}}